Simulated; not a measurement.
{"formula": "GeClF", "space_group": "P1", "property": "orbital make-up of the electronic states", "method": {"name": "r²SCAN+rVV10, with Löwdin's projections of the states", "program": "our DFT code", "known_error": "In our tests on 61 crystals, our DFT code and VASP agreed within 0.05 eV on a centre and 1 point on a share nine times in ten, but another choice of orbitals often changes a share by 10 to 60% of itself, and typically moves a centre by 0.1 eV, or by 0.3 for an early metal's d and 0.7 for a metal's p."}, "notes": ["Our DFT code projects the states on free atoms' orbitals, made orthogonal by Löwdin's method, and our own script averages over energy, so counts and shares are approximate.", "A shell's centre is the mean energy of the middle 80% of its filled states, over all its element's atoms, and its marks are the means around their 10% and 90% points. Its count includes its share of the bonds, so a formally empty shell has one too.", "What a shell has below the lowest energy that is counted, as in the 2s bands of N, O and F, is left out, so its count can be short.", "Energies are from the valence-band top, and states are counted down to −12 eV, or −17 for Ge 4s. A shell may have gaps between its marks, so its centre is a mean and needn't be a level. Weight in a distant band can pull a mark far out, and the centre too.", "The shares of the highest filled and the lowest empty state are means over any states that are degenerate with them. Those within 0.3 eV can differ, since a flatter band nearby can outweigh that state.", "The rest of the states lies in shells that aren't named, such as most elements' outer s, or in no orbital, as between the atoms.", "The remaining notes are on the crystal's structure and ground state.", "The gap of a halide in r²SCAN+rVV10 is typically 25 to 35% too narrow, by our tests."], "caution": "The crystal's structure or ground state is in some doubt; see the notes after the results.", "structure": {"cell": {"a": 4.489, "b": 5.408, "c": 5.869, "alpha": 80.05, "beta": 87.55, "gamma": 66.63}, "sites": [["Ge", "1a", 0, 0, 0], ["Ge", "1a", 0.4469, 0.253, 0.5125], ["Cl", "1a", 0.2869, 0.5602, -0.0482], ["Cl", "1a", 0.6979, 0.8428, 0.3338], ["F", "1a", 0.1023, 0.1573, 0.5894], ["F", "1a", 0.6467, 0.0129, 0.8075]], "relaxed_in": "r²SCAN+rVV10", "starting_structure": "a calculated one from the Alexandria database"}, "values": {"filled_shells": {"Ge 4s": {"electrons_per_atom": 1.8, "centre_eV": -4.54, "lower_mark_eV": -8.9, "upper_mark_eV": -0.3}, "Ge 4p": {"electrons_per_atom": 1.1, "centre_eV": -2.93, "lower_mark_eV": -5.4, "upper_mark_eV": -0.4}, "Cl 3p": {"electrons_per_atom": 5.3, "centre_eV": -2.01, "lower_mark_eV": -4.5, "upper_mark_eV": -0.5}, "F 2p": {"electrons_per_atom": 5.6, "centre_eV": -4.46, "lower_mark_eV": -7.4, "upper_mark_eV": -2.5}}, "shares_within_0.3_eV_of_the_valence_band_top_percent": {"Cl 3p": 47, "Ge 4s": 30, "Ge 4p": 12, "F 2p": 9, "the rest": 1}, "shares_within_0.3_eV_of_the_conduction_band_bottom_percent": {"Ge 4p": 75, "Cl 3p": 7, "F 2p": 5, "Ge 4s": 1, "the rest": 12}, "shares_of_the_highest_filled_state_percent": {"Cl 3p": 48, "Ge 4s": 31, "Ge 4p": 13, "F 2p": 7, "the rest": 1}, "shares_of_the_lowest_empty_state_percent": {"Ge 4p": 75, "Cl 3p": 6, "F 2p": 5, "Ge 4s": 1, "the rest": 13}}, "ground_state": {"method": "r²SCAN+rVV10", "program": "our DFT code", "energy_above_hull_meV_per_atom": 33, "magnetic_order": "none"}, "notes_on_the_results": {"notes": ["The remaining notes are on the crystal's structure and ground state.", "The crystal's relaxation moved far from the starting structure."]}, "run_times": {"this_property": ["Our DFT code, r²SCAN+rVV10 single point with density of states (6 atoms, 150 k-points, 1,680-point k-mesh for the density of states): 40 s on 16 vCPUs (Intel Xeon)."]}}